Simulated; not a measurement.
{"formula": "PrBi", "space_group": "P4/mmm", "property": "Bader charges", "method": {"name": "r²SCAN+rVV10, with Bader's analysis of the density", "program": "our DFT code", "known_error": "In our tests on ten compounds of lanthanides with 4f in the core, our DFT code's charge on the lanthanide was 0.03 to 0.08 e higher than VASP's, and no other element's differed by more."}, "notes": ["A Bader charge is not an oxidation state: in a salt it's usually smaller, and in an alloy it also counts how the atoms share the space.", "Our own script averages the atoms' charges, and gives any maximum of the density on a bond between two like atoms of a non-metal or metalloid to those atoms.", "Electrons between the atoms, as in an electride, count as an atom's unless the density has a maximum there.", "The values leave out spin–orbit coupling.", "The remaining notes are on the crystal's structure and ground state.", "Pr is calculated as trivalent, with its 4f electrons held in the core, so their moment and levels are left out. Its PAW file is pslibrary's, regenerated with an added f projector that was set by agreement with VASP.", "The ground state's values with spin–orbit coupling are our DFT code's without it, plus the changes that VASP finds in r²SCAN, since our DFT code can't add it with our PAW files that hold 4f electrons in the core."], "values": {"mean_charges_e": {"Pr": 1.22, "Bi": -1.22}, "mean_basin_volumes_Å3": {"Pr": 24.2, "Bi": 37.7}}, "structure": {"cell": {"a": 4.23, "c": 3.459}, "sites": [["Pr", "1a", 0, 0, 0], ["Bi", "1d", 0.5, 0.5, 0.5]], "relaxed_in": "r²SCAN+rVV10", "starting_structure": "a calculated one from the Open Quantum Materials Database"}, "ground_state": {"method": "r²SCAN+rVV10", "program": "our DFT code", "energy_above_hull_meV_per_atom": 258, "magnetic_order_without_4f_moments": "none"}, "notes_on_the_results": {"notes": ["The remaining notes are on the crystal's structure and ground state.", "The crystal lies 258 meV per atom above another structure of this formula, a measured one (COD 9008699) in space group Fm-3m."]}, "run_times": {"this_property": ["Our DFT code, r²SCAN+rVV10 single point with Bader charges (2 atoms, 3,380 k-points): 13 s on 4 vCPUs (AMD EPYC)."]}}